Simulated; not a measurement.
{"formula": "HoFeO3", "space_group": "Pnma", "property": "the electronic and static permittivities, Born charges and optical vibrations at Γ", "method": {"name": "the dielectric response, starting from the crystal as relaxed in r²SCAN+D3", "program": "our DFT code", "run_in": "r²SCAN+D3, with HSE06's ε∞", "as_run": ["Our DFT code calculated the vibrations at Γ and the Born charges in r²SCAN+D3, from the forces and the Berry phases with atoms moved, for the relaxed crystal, in its magnetic order. Perturbation theory here doesn't take that functional with spin, so the electronic permittivity is HSE06's, on the same structure. In our tests HSE06's electronic permittivity was 5% below the measured one in MnO, and 7 to 25% below PBEsol+U's in four oxides."], "by_quantity": ["birefringence: HSE06, on the structure from r²SCAN+D3, of the electrons alone, at long wavelengths; in size", "electronic permittivity: HSE06, on the structure from r²SCAN+D3", "refractive index: HSE06, on the structure from r²SCAN+D3, of the electrons alone, at long wavelengths"], "in_general": "Perturbation theory gives the electronic permittivity and, except in most magnets, the Born charges. Where it can't take the ground state's functional, another stands in. Harmonic vibrations give the ions' part. Against measurements, r²SCAN's electronic permittivity was typically 5% off (HSE06's 2%), at worst 31% high or 66% low, and the top frequency 3%. Across 120 crystals, r²SCAN's static permittivity was typically 4% off below 20, and 21% above. Our DFT code gives the electrons' response and force constants. A repeat uses VASP. Our own scripts take slopes where runs give only forces or Berry phases, impose symmetry and sum rules, find the modes, and apply Gonze and Lee's formulas.", "caveats": ["Our PAW files hold the 4f electrons of Ho in the core, as those of a trivalent ion, so its 4f moments and levels are left out unless a method treats that shell by name."]}, "notes": ["Our DFT code calculated the vibrations at Γ and the Born charges in r²SCAN+D3, from the forces and the Berry phases with atoms moved, for the relaxed crystal, in its magnetic order. Perturbation theory here doesn't take that functional with spin, so the electronic permittivity is HSE06's, on the same structure. In our tests HSE06's electronic permittivity was 5% below the measured one in MnO, and 7 to 25% below PBEsol+U's in four oxides."], "values": {"electronic_permittivity": "4.97 (in HSE06, on the structure from r²SCAN+D3)", "static_permittivity": 27.2, "refractive_index": "2.23 (in HSE06, on the structure from r²SCAN+D3)", "birefringence": "0.055 (in HSE06, on the structure from r²SCAN+D3)", "lowest_optical_vibration_at_Γ_in_cm⁻¹": "77 (in r²SCAN+D3)", "highest_vibration_at_Γ_without_the_longitudinal_shift_in_cm⁻¹": "637 (in r²SCAN+D3)", "highest_vibration_at_Γ_with_the_longitudinal_shift_in_cm⁻¹": 694}, "structure": {"cell": {"a": 5.577, "b": 7.546, "c": 5.218}, "sites": [["Ho", "4c", 0.0726, 0.25, 0.4794], ["Fe", "4a", 0, 0, 0], ["O", "4c", 0.4592, 0.25, 0.6151], ["O", "8d", 0.1941, 0.5586, 0.6908]], "relaxed_in": "r²SCAN+D3", "starting_structure": "a measured one from the Crystallography Open Database"}, "notes_on_the_results": {"notes": ["Electronic permittivity ε∞, with the ions held: 5.10 along a, 4.86 along b and 4.96 along c, with a mean of 4.97. Well below the gap and above the vibrations, the mean gives a refractive index of 2.230, and the birefringence is 0.055.", "Born charges in e, as means over directions: Ho +3.84, Fe +4.31, O1 −2.73 (principal values −3.39, −2.82 and −1.98), O2 −2.71 (principal values −3.55, −2.40 and −2.18).", "Static permittivity, with the ions free and the cell held: 26.2 along a, 28.1 along b and 27.2 along c, with a mean of 27.2. Of the 22.2 that the ions add to the mean, 3.64 comes from the vibration at 241 cm⁻¹ (kinetic energy 64% Fe and 33% O), 3.32 from that at 237 cm⁻¹ (58% O and 37% Fe) and 3.07 from that at 313 cm⁻¹ (53% Fe and 45% O). The lowest vibration that adds 0.1 or more is at 110 cm⁻¹ (78% Ho and 19% Fe), and adds 0.10. The polar vibrations' mean frequency, weighted by what each adds and taken over inverse squares, is 230 cm⁻¹.", "Optical vibrations at Γ, without the longitudinal shift, run from 77 to 637 cm⁻¹, and number 57. The lowest one's kinetic energy is 80% Ho and 12% O, and the highest one's 100% O. With the field that a long polar wave brings, the highest frequency in any direction is 694 cm⁻¹, and that vibration's kinetic energy is 81% O and 15% Fe.", "For comparison, the crystal was relaxed again and calculated wholly in PBEsol, with a U of 3.5 eV on Fe, without dispersion forces. Its volume there is 0.5% larger. That gives a mean electronic permittivity of 6.40 and a static one of 26.7, with the lowest vibration at 73 cm⁻¹."]}, "run_times": {"this_calculation": ["Our DFT code, r²SCAN+D3 finite-difference Γ-point phonons with their ground state (20 atoms, 72 k-points, spin-polarised): 8.8 min on 16 vCPUs (AMD EPYC).", "Our DFT code, r²SCAN+D3 single point with Berry-phase polarisation, 18 runs (20 atoms, 144 k-points, spin-polarised): 54 s to 3.9 min each on 16 vCPUs, summing to 40 min.", "Our DFT code, HSE06 single point (20 atoms, 24 k-points, spin-polarised): 4.5 min on 16 vCPUs (AMD EPYC).", "Our DFT code, HSE06 DFPT permittivity and Born charges with their ground state (20 atoms, 24 k-points, spin-polarised): 9.1 min on 32 vCPUs (Intel Xeon).", "Our DFT code, PBEsol+U single point (20 atoms, 54 k-points, spin-polarised): 42 s on 4 vCPUs (Intel Xeon).", "Our DFT code, PBEsol+U single point (20 atoms, 200 k-points, spin-polarised): 14 s on 16 vCPUs (AMD EPYC).", "Our DFT code, PBEsol+U relaxation (20 atoms, 54 k-points, spin-polarised, 7 steps): 25 s on 16 vCPUs (AMD EPYC).", "Our DFT code, PBEsol+U single point with band energies, 2 runs (20 atoms, 200 k-points, spin-polarised): 26 s (bands at 5 k-points) and 44 s (bands at 101 k-points) on 16 vCPUs (Intel Xeon).", "Our DFT code, PBEsol+U DFPT Γ-point phonons, permittivity and Born charges with their ground state (20 atoms, 72 k-points, 288-point k-mesh for the field's response in a reduced basis, spin-polarised): 22 min on 16 vCPUs (AMD EPYC).", "Together these used 25 vCPU-hours."]}}